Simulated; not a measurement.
{"formula": "C18H14N2O6", "space_group": "P-1", "property": "orbital make-up of the electronic states", "method": {"name": "r²SCAN+rVV10, with Löwdin's projections of the states", "program": "our DFT code", "known_error": "In our tests on 61 crystals, our DFT code and VASP agreed within 0.05 eV on a centre and 1 point on a share nine times in ten, but another choice of orbitals often changes a share by 10 to 60% of itself, and typically moves a centre by 0.1 eV, or by 0.3 for an early metal's d and 0.7 for a metal's p."}, "notes": ["Our DFT code projects the states on free atoms' orbitals, made orthogonal by Löwdin's method, and our own script averages over energy, so counts and shares are approximate.", "A shell's centre is the mean energy of the middle 80% of its filled states, over all its element's atoms, and its marks are the means around their 10% and 90% points. Its count includes its share of the bonds, so a formally empty shell has one too.", "Energies are from the valence-band top, and states are counted down to −12 eV. A shell may have gaps between its marks, so its centre is a mean and needn't be a level. Weight in a distant band can pull a mark far out, and the centre too.", "The shares of the highest filled and the lowest empty state are means over any states that are degenerate with them. Those within 0.3 eV can differ, since a flatter band nearby can outweigh that state.", "The rest of the states lies in shells that aren't named, such as most elements' outer s, or in no orbital, as between the atoms."], "caution": "Some of these results are doubtful; see the notes after them.", "structure": {"cell": {"a": 6.587, "b": 7.043, "c": 16.728, "alpha": 93.45, "beta": 97.96, "gamma": 102.07}, "sites": [["C", "2i", 0.0007, 0.0881, 0.3316], ["C", "2i", 0.0038, 0.213, 0.4706], ["C", "2i", 0.014, 0.4654, 0.1918], ["C", "2i", 0.0439, 0.6624, 0.3951], ["C", "2i", 0.0809, 0.3208, 0.5419], ["C", "2i", 0.095, 0.5674, 0.2679], ["C", "2i", 0.0946, 0.0656, 0.264], ["C", "2i", 0.1177, 0.1895, 0.4041], ["C", "2i", 0.1277, 0.7501, 0.9582], ["C", "2i", 0.1411, 0.4652, 0.1324], ["C", "2i", 0.3075, 0.6664, 0.2834], ["C", "2i", 0.3089, 0.1425, 0.269], ["C", "2i", 0.3347, 0.2634, 0.4073], ["C", "2i", 0.354, 0.5726, 0.1476], ["C", "2i", 0.3545, 0.2796, 0.9122], ["C", "2i", 0.392, 0.7649, 0.3626], ["C", "2i", 0.4312, 0.2407, 0.3401], ["C", "2i", 0.4356, 0.6691, 0.2231], ["H", "2i", 0.0059, 0.9893, 0.2079], ["H", "2i", 0.1478, 0.6142, 0.8185], ["H", "2i", 0.1601, 0.8634, 0.5398], ["H", "2i", 0.1655, 0.9718, 0.6704], ["H", "2i", 0.1438, 0.8182, 0.0195], ["H", "2i", 0.1455, 0.861, 0.9153], ["H", "2i", 0.2429, 0.399, 0.5571], ["H", "2i", 0.2462, 0.6632, 0.9551], ["H", "2i", 0.2275, 0.3042, 0.8672], ["H", "2i", 0.3098, 0.2887, 0.9722], ["H", "2i", 0.3897, 0.1379, 0.8972], ["H", "2i", 0.4291, 0.3352, 0.4635], ["H", "2i", 0.4018, 0.2532, 0.7627], ["H", "2i", 0.4023, 0.7022, 0.6589], ["O", "2i", 0.0794, 0.3707, 0.0585], ["O", "2i", 0.2509, 0.7525, 0.4172], ["O", "2i", 0.294, 0.0543, 0.1331], ["O", "2i", 0.3993, 0.8507, 0.7931], ["O", "2i", 0.4301, 0.1454, 0.6133], ["O", "2i", 0.4602, 0.5698, 0.0845], ["N", "2i", 0.0361, 0.4302, 0.6749], ["N", "2i", 0.4073, 0.1145, 0.1983]], "relaxed_in": "r²SCAN+rVV10", "starting_structure": "a measured one from the Crystallography Open Database"}, "values": {"filled_shells": {"C 2p": {"electrons_per_atom": 2.7, "centre_eV": -5.57, "lower_mark_eV": -9.9, "upper_mark_eV": -1.7}, "H 1s": {"electrons_per_atom": 0.7, "centre_eV": -6.02, "lower_mark_eV": -10.1, "upper_mark_eV": -3.3}, "O 2p": {"electrons_per_atom": 4.3, "centre_eV": -4.59, "lower_mark_eV": -8.8, "upper_mark_eV": -1.8}, "N 2p": {"electrons_per_atom": 2.7, "centre_eV": -5.73, "lower_mark_eV": -9.7, "upper_mark_eV": -1.7}}, "shares_within_0.3_eV_of_the_valence_band_top_percent": {"C 2p": 65, "O 2p": 26, "N 2p": 5, "H 1s": 2, "the rest": 1}, "shares_within_0.3_eV_of_the_conduction_band_bottom_percent": {"C 2p": 44, "O 2p": 32, "N 2p": 21, "the rest": 2}, "shares_of_the_highest_filled_state_percent": {"C 2p": 65, "O 2p": 26, "N 2p": 6, "H 1s": 2, "the rest": 1}, "shares_of_the_lowest_empty_state_percent": {"C 2p": 44, "O 2p": 34, "N 2p": 20, "the rest": 3}}, "ground_state": {"method": "r²SCAN+rVV10", "program": "our DFT code", "energy_above_hull_meV_per_atom": 337, "magnetic_order": "none"}, "notes_on_the_results": {"notes": ["What a shell has below the lowest energy that is counted, as in the 2s bands of N, O and F, is left out, so its count can be short. That limit may run through a band here, so the marks and centres of H 1s may depend on it.", "The remaining notes are on the crystal's structure and ground state.", "Its volume ends 6% smaller than in the measured structure from which it began. The calculation leaves out thermal and zero-point expansion.", "In our tests on crystals of molecules, so narrow a gap in r²SCAN+rVV10 was typically 25 to 40% narrower than HSE06's, which may itself be too narrow."]}, "run_times": {"this_property": ["Our DFT code, r²SCAN+rVV10 single point with density of states (80 atoms, 48 k-points, 288-point k-mesh for the density of states): 6.2 min on 16 vCPUs (Intel Xeon)."]}}